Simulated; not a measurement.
{"formula": "Cu2MgO4", "space_group": "I4_1/a", "property": "point defect", "of": {"defect": "O vacancy"}, "method": {"name": "r²SCAN supercell at one k-point, searched from several starting structures in PBEsol, corrected for its size, and set against HSE06's band edges", "program": "VASP 6.6.1, with our DFT code for the band edges and the permittivity, and pydefect 0.10.1 for the correction", "known_error": "Seven anion vacancies' levels were 0.6 eV from measured ones on average; formation energies were 0.5 eV off for Schottky and Frenkel pairs, nearly all in halides, and a like calculation of neutral oxygen vacancies was 0.8 eV off."}, "notes": ["Charges from +2 to 0 were calculated, in a supercell of 84 atoms whose images lie 9.7 Å apart. There, at one mean-value k-point, away from Γ, VASP relaxed six defect structures with PBEsol, and then, with r²SCAN, the best at each charge that the defect held. A relaxation stops, often at its first step in the second functional, once it is predicted to gain under 4 meV more in the first or 8 meV in the second, and that gain is counted. One that runs out of steps may have up to 50 meV left. The size correction (after Kumagai and Oba) uses a static permittivity of 11 to 24 by axis.", "The remaining notes are on the crystal's structure and ground state.", "In our tests on oxides and fluorides of Cu or Ag that is beyond divalent, the gap in r²SCAN was typically 45 to 65% narrower than HSE06's, which may itself be too wide."], "caution": "Some of these results are doubtful; see the notes after them.", "values": {"host_band_gap_eV": 2.12, "stable_charges": [2, 1, 0], "further_charges_may_be_stable": true, "transition_levels": [{"charges": "+2/+1", "above_valence_band_eV": 0.81, "below_conduction_band_eV": 1.31}, {"charges": "+1/0", "above_valence_band_eV": 1.35, "below_conduction_band_eV": 0.77}], "formation_energy_with_fermi_level_at_valence_band_top_eV": {"+2": -0.36, "+1": 0.45, "0": 1.8}, "formation_energy_with_fermi_level_in_mid_gap_eV": 1.51, "growth_for_these_energies": {"chemical_potentials_from_elements_at_0_K_eV": {"O": 0.0}, "in_equilibrium_with": ["the phases into which the crystal would decompose, in its place"]}, "unpaired_electrons": {"+2": 0, "+1": 1, "0": 0}, "capture_of_a_carrier": {"charge_before": 2, "captures": "electron", "zero_phonon_line_eV": 1.31, "relaxation_energy_eV": 0.19, "mean_phonon_energy_meV": 44, "huang_rhys_factor": 4.3, "classical_barrier_to_nonradiative_capture_eV": 1.64, "emission_peak_if_radiative_eV": 1.12, "emission_width_at_300_K_eV": 0.26}}, "structure": {"origin_choice": 2, "cell": {"a": 5.368, "c": 9.313}, "sites": [["Cu", "8c", 0, 0, 0], ["Mg", "4b", 0, 0.25, 0.625], ["O", "16f", 0.1569, 0.0468, 0.8272]], "relaxed_in": "r²SCAN", "starting_structure": "a calculated one from the Alexandria database"}, "ground_state": {"method": "r²SCAN", "program": "our DFT code", "energy_above_hull_meV_per_atom": 12, "magnetic_order": "none"}, "notes_on_the_results": {"notes": ["Aligned by the mean electrostatic potential, HSE06's valence-band top lies 0.93 eV below r²SCAN's, and its conduction-band bottom 0.33 eV above r²SCAN's, whose gap is 0.86 eV with the supercell's settings. Unless it is said below, a deep level stays put while those edges move, so its depth changes by that edge's shift.", "At a charge of +2, its 2 nearest Cu (at first 1.83 Å away) move about 0.1 Å outwards, and its nearest Mg (at first 2.19 Å away) moves about 0.25 Å outwards. At a charge of +1, with one unpaired electron and 64% of the atoms' spin on two Cu and two O, its 2 nearest Cu (at first 1.83 Å away) move by under 0.05 Å on average, and its nearest Mg (at first 2.19 Å away) moves about 0.2 Å outwards. At a charge of 0, its 2 nearest Cu (at first 1.83 Å away) move about 0.1 Å inwards, and its nearest Mg (at first 2.19 Å away) moves about 0.2 Å outwards.", "By these energies the crystal can't form from O₂ at 1000 K and 1 bar (−1.10 eV for O), so, of the growths that its competing phases allow, the one that needs the least of that gas is taken, whether or not it is the best. These energies put the crystal 10 meV per atom above its competing phases of other formulas, which is within the functional's error, so it is taken as level with them, which narrows the chemical potentials' range or fixes them.", "At a charge of +2 the defect can capture an electron from the conduction-band bottom, which frees 1.31 eV. The atoms then move, by 1.7 amu^½ Å in mass-weighted distance, and give 0.19 eV to phonons, so the emission peaks at 1.12 eV. Of that relaxation, 0.08 eV is the correction for the cell's size, mostly for the ions' polarisation beyond it. The motion and its forces are only those within the cell. By the forces that set off that motion, the phonons' mean energy is 44 meV, and so the Huang–Rhys factor is 4.3. That makes the band 0.21 eV wide at half its height in the cold, and 0.26 eV at 300 K. The two states' parabolas cross 1.6 eV up, which is the classical barrier to capture without light. Any error in HSE06's gap passes into these energies. Stiff modes rule the phonons' mean energy, so the Huang–Rhys factor is a lower bound. In our tests in GaN, this method's emission peaks were 0.15 to 0.9 eV too low.", "No run was made at a negative charge, since the search stops where PBEsol shows no level of the defect's own for more electrons, so such a state isn't ruled out.", "With the Fermi level less than 0.18 eV above the valence-band top its energy is below zero, so it would form until it had pushed the Fermi level back.", "The level (+2/+1) lies inside r²SCAN's own valence band, and would leave the gap if it moved with that edge to HSE06's."]}, "run_times": {"this_property": ["Our DFT code, r²SCAN single point (14 atoms, 75 k-points): 3 s on 4 vCPUs (AMD EPYC).", "Our DFT code, HSE06 single point with band energies (14 atoms, 5×5×5 k-mesh, bands at 1 k-point): 47 s on 16 vCPUs (Intel Xeon).", "Our DFT code, r²SCAN single point with band energies (14 atoms, 128 k-points, bands at 4 k-points): 4 s on 4 vCPUs (AMD EPYC).", "Our DFT code, r²SCAN DFPT Γ-point phonons, permittivity and Born charges with their ground state (14 atoms, 6×6×6 k-mesh, further k-points of its own for the field's response): 47 s on 16 vCPUs (AMD EPYC).", "pydefect, finite-size charge corrections, 8 runs: 2 to 3 s each on 4 vCPUs (AMD EPYC), summing to 17 s.", "Its runs, timed or not, include those on the perfect crystal, and any on an element, but not those behind its hull of competing phases."]}}